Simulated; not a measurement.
{"formula": "Sr6PtZn2", "space_group": "P2_1/c", "property": "relaxed structure and formation energy", "method": {"name": "r²SCAN", "program": "our DFT code", "known_error": "On alloys and other crystals with few anions or none in our tests, it missed measured formation enthalpies by 0.05 eV per atom and volumes by 1.5% on average. Its competing phases and elements may have used any of our builds. Put on one zero, their energies agreed within 0.13 meV per atom in nine of ten, but about one magnetic run in fifty ended in another state."}, "notes": ["A learned potential took the relaxation's first steps, and DFT finished it. No distortion of lower symmetry was looked for, except any that an order of spins or orbitals brings, so the crystal may be unstable against one.", "The values with spin–orbit coupling rest on a further run, with no atom moved and the spins started along c. All the others leave it out. In our tests on six compounds, our DFT code and VASP differed by 0.01 eV per atom on average in the coupling's effect on the formation energy.", "The hull is built from a list of measured and predicted phases of these elements, in the same method. Most of those were relaxed by a learned potential and then loosely by DFT, which in a few left the potential's cell as it was.", "In our tests the cohesive energies of 22 transition metals missed by 0.4 eV per atom on average, and a compound carries its elements' errors in proportion.", "The states at the Fermi level are averaged over about 0.1 eV.", "A label such as Sr1 counts that element's sites, in the structure's order.", "The formation energy is relative to fcc Sr (ferromagnetic in r²SCAN, unlike the real metal; the moments lower that metal by about 8 meV per Sr atom), fcc Pt and hcp Zn.", "Our list of phases has no other structure of this formula, so none was compared."], "caution": "Some of these results are doubtful; see the notes after them.", "structure": {"cell": {"a": 7.47, "b": 8.471, "c": 13.446, "beta": 123.1}, "sites": [["Sr", "4e", 0.1036, 0.0383, 0.2453], ["Sr", "4e", 0.2263, 0.6887, 0.0659], ["Sr", "4e", 0.3924, 0.1726, 0.0643], ["Pt", "2a", 0, 0, 0], ["Zn", "4e", 0.3014, 0.1135, 0.7496]], "relaxed_in": "r²SCAN", "before_relaxation": {"source": "a calculated one from the Alexandria database", "space_group": "P2_1/c", "cell": {"a": 7.482, "b": 8.524, "c": 13.431, "beta": 123.41}, "sites": [["Sr", "4e", 0.1058, 0.0362, 0.2473], ["Sr", "4e", 0.2239, 0.688, 0.0647], ["Sr", "4e", 0.3942, 0.1735, 0.0635], ["Pt", "2a", 0, 0, 0], ["Zn", "4e", 0.305, 0.1166, 0.7493]]}}, "values": {"formation_energy_eV_per_atom": -0.305, "energy_above_hull_meV_per_atom": 44, "cohesive_energy_eV_per_atom": 2.46, "band_gap_eV": 0.0, "states_at_fermi_level_per_eV_per_atom": 0.7, "unenhanced_sommerfeld_coefficient_mJ_per_K2_per_mol_of_atoms": 1.65, "density_g_per_cm3": 3.97, "volume_Å3_per_atom": 39.6, "magnetic_order": "ferromagnetic", "kind_of_order_is_decided_in_this_method": true, "net_moment_μB_per_formula_unit": 0.24, "formation_energy_with_spin_orbit_eV_per_atom": -0.289, "band_gap_with_spin_orbit_eV": 0.0, "states_at_fermi_level_with_spin_orbit_per_eV_per_atom": 0.69, "dimensions_of_bonding": 3, "is_polar": false, "nearest_neighbours_Å": {"Sr–Pt": 2.95, "Sr–Zn": 3.29}, "neighbours": {"Sr1": "1 Pt at 2.97 Å and 2 Zn at 3.29 and 3.32 Å", "Sr2": "1 Pt at 2.99 Å and 3 Zn (1 at 3.38, 1 at 3.44 and 1 at 3.96 Å)", "Sr3": "1 Pt at 2.95 Å and 3 Zn (1 at 3.33, 1 at 3.44 and 1 at 3.93 Å)", "Pt": "6 Sr (2 at 2.95, 2 at 2.97 and 2 at 2.99 Å) [octahedron]", "Zn": "8 Sr (6 at 3.29 to 3.44 and 2 at 3.93 to 3.96 Å)"}, "lowest_mixture_of_other_formulas": [{"formula": "Sr4Pt", "space_group": "Cmce", "share_of_atoms": 0.556, "formation_energy_eV_per_atom": -0.469, "structure_is_from": "Alexandria"}, {"formula": "SrZn", "space_group": "Pnma", "share_of_atoms": 0.444, "formation_energy_eV_per_atom": -0.201, "structure_is_from": "the Materials Project"}], "energy_above_that_mixture_meV_per_atom": 44}, "notes_on_the_results": {"notes": ["DFT often gives a metal weak moments that the real one lacks, so this one's may not be real."]}, "run_times": {"relaxation_and_ground_state": ["The learned potential PET-MAD, first guess at the structure, which DFT may not use (18 atoms): 12 s on 4 vCPUs (AMD EPYC).", "Our DFT code, r²SCAN single point (18 atoms, 18 k-points, spin-polarised): 82 s on 4 vCPUs (AMD EPYC).", "Our DFT code, r²SCAN single point, 9 runs (light settings): from 8 s (18 atoms, 60 k-points) to 2.6 min (36 atoms, 32 k-points, spin-polarised) on 16 vCPUs (AMD EPYC), summing to 12 min.", "Our DFT code, r²SCAN relaxation, 5 runs (18 atoms): from 31 s (126 k-points, 4 steps) to 2.0 min (60 k-points, spin-polarised, 5 steps) on 16 vCPUs (AMD EPYC), summing to 5.7 min.", "Our DFT code, r²SCAN single point with band energies (18 atoms, 126 k-points, bands at 115 k-points, spin-polarised): 2.4 min on 16 vCPUs (AMD EPYC).", "Our DFT code, r²SCAN single point with density of states (18 atoms, 36 k-points, 288-point k-mesh for the density of states, spin-polarised): 96 s on 16 vCPUs (AMD EPYC).", "Our DFT code, r²SCAN+SOC single point with density of states (18 atoms, 36 k-points, 288-point k-mesh for the density of states): 6.1 min on 16 vCPUs (AMD EPYC).", "Together these used 7.4 vCPU-hours."]}}